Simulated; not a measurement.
{"material": "amorphous SiO₂/largely crystalline HfO₂ with an oxide layer of 75% Ta and 25% Dy", "family": "dipole layers between amorphous silica and largely crystalline hafnia", "design": {"dopant": "Dy", "codopant": "Ta", "share": 75}, "added_cations_1e14_per_cm2": {"Dy": 1.81, "Ta": 5.44}, "method": "Learned potentials made this structure. NEP89 quenched the two films, and PET-MAD relaxed them, and then, with every mass set to 25 u, melted the middle of the stack at 5000 K, held it at 3200 K for 4.5 ps, cooled it to 1400 K in 9 ps and then to 100 K, and relaxed it. r²SCAN in our DFT code at 500 eV (PAW, Γ point, dipole correction) then relaxed it for up to 12 steps, towards 0.12 eV/Å. Atoms tagged 0 stayed where the potentials put them, and those tagged 2 moved as one body. The undoped stacks' and crystalline oxides' values were calculated beforehand in our DFT code, with the same PAW files. A threshold shift is the vacuum step of a blank, which is the same stack with a layer of HfO₂, less this stack's. The learned potential is poor for open 4f shells, so it melted Y in place of Dy, and only the DFT relaxation tells the two apart. There Dy is trivalent, with its 4f electrons held in the core, so their levels are left out of the gap.", "check_against_measurements": "This method missed its check: for six elements, differences between mean shifts were 0.32 V off, where 0.25 was allowed and predicting no change gives 0.44. That supports a large change's direction, and not its size. The other quantities are unchecked. Measured with Dy alone, in other stacks: about −0.25 V from a 1 nm cap, of which an unknown share reached the interface (Van Elshocht et al., Journal of Vacuum Science and Technology B 27, 209, 2009).", "limits": "There is no silicon channel, gate metal or fixed charge, and the layer was put at the interface by hand. The potentials have no explicit long-range electrostatics. PET-MAD's energies favour large dipoles more than r²SCAN's do, so it probably exaggerates differences between layers. The slab's free faces can set its gap. The melt's height is fixed by an assumed volume for each oxide, which the added thickness mostly repeats.", "note": "This is one small glass. Its step scatters from glass to glass by 0.6 to 1.2 V, depending on the layer, so only the mean of many is a prediction. A state's shares are as our DFT code divides it among the atoms, and another division would give other shares.", "caution": "Some of these results are doubtful; see the notes after them.", "zero_of_the_shifts": "The blank only adds HfO₂ to HfO₂, which should shift nothing, yet its vacuum step lies 0.26 ± 0.05 V from that of the stack with no layer, for an unknown cause. So the zero of these shifts is unsure by about that much, and those from the blank were mostly more negative than the measured ones. This layer's mean shift is negative from the blank and positive from the stack with no layer, so the calculation doesn't show which way it moves a threshold.", "threshold_shift_of_all_cells_V": {"mean": -0.129, "standard_error": 0.079, "cells": 127, "mean_from_the_stack_with_no_layer": 0.136}, "r2SCAN": {"vacuum_step_hafnia_less_silica_eV": -0.748, "slab_gap_eV": 3.872, "highest_filled_state_shares": {"O": 0.93, "Si": 0.0, "Hf": 0.06, "Ta": 0.01, "Dy": 0.0}, "lowest_empty_state_shares": {"O": 0.36, "Si": 0.0, "Hf": 0.07, "Ta": 0.55, "Dy": 0.01}, "threshold_shift_V": -0.845, "largest_force_left_eV_per_angstrom": 0.243, "dopants": {"Dy": {"effective_coordination_number": 6.08, "oxygen_bond_angstrom": 2.284, "share_of_its_oxygens_on_Si": 0.0, "share_of_its_oxygens_on_Hf": 0.73}, "Ta": {"effective_coordination_number": 4.44, "oxygen_bond_angstrom": 1.91, "share_of_its_oxygens_on_Si": 0.1, "share_of_its_oxygens_on_Hf": 0.43}}, "Si_O_Si_bridges": 47, "oxygens_on_one_Si": 2, "O_O_bonds": 0}, "structure_from_the_learned_potentials": {"cell_angstrom": [10.5, 10.5, 30.0], "elements": "O O O Si O O Si O O Si Si Si O O Si Si O Si O Si O Si Si Si O O Si O Si O O O Si Si O O Si O O Si O O Si O O O O O O O O O O Si O Si Si O O Si O O O O O O O O Si O O O O O O O Hf Hf Hf Hf Hf Hf O Hf O Hf O O O O Hf O Hf O O O Hf O O Hf O O O O O O Hf Hf O O O O Hf Hf O O O O O O O O O O Hf O O O O O Hf Hf Hf Hf O Hf O Hf O O O O O Hf O O Ta O O O O O O Ta Ta O O Dy Ta O O O O Ta O O Ta Dy O O", "tags": "10010000100000111011110111110010001010000100001011110011000110000111010121122221211111121222112222112211111121212121211121222121221122221212122111111111111111111111111111", "positions_angstrom": [[1.555, 10.318, 12.886], [1.394, 6.51, 7.62], [8.62, 4.161, 5.363], [0.401, 6.673, 11.28], [8.257, 10.079, 8.903], [5.277, 7.773, 5.835], [3.845, 8.242, 6.403], [9.301, 0.424, 6.801], [5.129, 8.372, 10.31], [4.896, 7.31, 9.114], [1.675, 0.043, 8.989], [8.517, 4.153, 8.491], [9.757, 8.275, 7.534], [2.667, 0.768, 7.952], [8.466, 10.028, 10.574], [7.042, 2.297, 11.243], [5.698, 2.41, 12.165], [6.628, 7.547, 6.689], [4.216, 6.0, 9.816], [2.771, 0.282, 11.941], [4.052, 2.272, 10.116], [7.406, 7.628, 12.462], [4.367, 3.67, 6.406], [4.694, 8.37, 11.876], [9.998, 10.151, 11.159], [9.823, 5.579, 11.836], [8.366, 5.019, 11.386], [0.421, 7.965, 12.284], [2.022, 5.938, 6.238], [6.277, 7.185, 8.256], [8.028, 8.608, 11.305], [3.202, 4.806, 6.271], [3.911, 0.792, 6.941], [8.727, 9.536, 7.452], [6.543, 2.609, 9.713], [3.847, 7.892, 8.007], [0.125, 9.557, 12.57], [3.892, 2.138, 5.983], [4.679, 3.568, 7.995], [0.535, 7.675, 8.341], [0.061, 2.708, 6.532], [8.049, 3.466, 11.791], [7.195, 4.681, 6.034], [7.486, 8.92, 6.621], [1.434, 8.998, 8.585], [0.747, 5.16, 5.521], [9.771, 9.963, 13.872], [3.81, 9.864, 6.16], [0.009, 7.153, 9.784], [7.649, 0.795, 11.208], [8.086, 7.417, 13.925], [3.141, 1.786, 12.426], [7.202, 4.192, 7.571], [10.064, 4.243, 6.183], [7.262, 6.108, 11.88], [3.423, 5.782, 11.237], [5.148, 2.332, 8.924], [7.341, 6.294, 5.972], [0.371, 0.977, 8.788], [4.191, 2.758, 11.66], [2.281, 0.141, 10.443], [2.702, 7.331, 5.648], [9.688, 4.899, 7.634], [8.979, 2.593, 8.608], [5.714, 4.137, 5.556], [1.816, 5.886, 11.153], [3.833, 4.328, 11.831], [8.298, 5.02, 9.79], [9.943, 1.676, 7.656], [3.844, 7.026, 12.195], [5.21, 1.019, 7.937], [3.982, 9.763, 12.182], [9.982, 0.837, 24.637], [1.251, 9.495, 19.025], [10.007, 1.764, 20.718], [1.233, 3.231, 22.621], [2.985, 4.648, 23.102], [1.233, 1.985, 24.209], [8.239, 7.23, 24.212], [0.687, 3.042, 17.133], [6.485, 4.649, 23.102], [8.215, 2.9, 20.48], [3.013, 7.137, 17.036], [8.318, 8.115, 20.571], [10.28, 4.756, 17.234], [2.946, 0.333, 19.186], [6.509, 9.585, 21.002], [8.244, 8.479, 22.629], [8.154, 4.238, 19.006], [1.234, 5.758, 22.822], [9.986, 9.894, 23.115], [1.236, 8.48, 22.629], [1.212, 2.889, 20.548], [10.031, 7.025, 20.859], [9.989, 8.526, 24.591], [2.984, 8.528, 24.585], [8.234, 1.983, 24.207], [2.982, 3.28, 24.577], [5.02, 7.003, 18.666], [9.952, 5.463, 19.119], [9.983, 3.279, 24.582], [4.734, 0.51, 22.818], [9.999, 9.592, 20.936], [9.51, 2.2, 16.413], [8.361, 6.743, 19.03], [9.535, 7.481, 16.387], [4.748, 8.298, 20.538], [4.654, 3.06, 20.449], [4.736, 5.762, 22.814], [1.337, 4.115, 18.973], [6.482, 3.279, 24.573], [3.059, 4.358, 20.932], [2.982, 9.896, 23.111], [6.629, 0.247, 19.276], [2.989, 6.085, 24.63], [6.42, 4.378, 20.922], [8.236, 0.506, 22.823], [9.994, 4.303, 20.88], [7.835, 9.59, 15.823], [4.707, 9.782, 19.164], [2.984, 0.84, 24.633], [3.037, 7.158, 20.585], [1.232, 0.508, 22.824], [4.732, 3.236, 22.618], [6.484, 9.897, 23.11], [6.331, 1.841, 20.533], [6.486, 6.086, 24.629], [6.875, 6.429, 16.905], [8.24, 3.23, 22.621], [8.237, 5.759, 22.818], [9.923, 0.272, 19.204], [6.656, 5.658, 19.248], [4.733, 1.986, 24.203], [4.737, 7.232, 24.208], [9.985, 6.084, 24.634], [9.986, 4.646, 23.106], [8.229, 9.459, 19.054], [1.236, 7.231, 24.213], [6.158, 0.313, 17.33], [6.487, 8.528, 24.582], [2.948, 1.787, 20.649], [4.735, 8.484, 22.626], [6.482, 0.839, 24.631], [1.205, 8.15, 20.571], [4.274, 2.004, 18.539], [5.608, 8.341, 15.724], [4.432, 3.291, 17.023], [4.354, 0.245, 14.748], [4.678, 5.092, 16.267], [2.653, 3.191, 16.523], [5.987, 8.303, 12.819], [5.476, 2.3, 15.903], [2.794, 10.493, 17.121], [7.852, 7.697, 15.8], [4.853, 6.95, 16.723], [1.0, 6.852, 18.843], [1.048, 1.617, 18.686], [2.912, 5.715, 19.035], [6.134, 0.384, 15.538], [10.075, 10.163, 17.086], [0.964, 1.199, 15.262], [4.92, 4.358, 18.755], [6.473, 7.068, 20.711], [2.504, 0.068, 15.321], [2.946, 9.64, 20.976], [8.274, 1.475, 18.974], [9.45, 0.552, 15.526], [0.989, 8.258, 17.071], [7.662, 1.202, 14.79], [1.861, 8.896, 15.152]]}, "structure_after_r2SCAN": {"cell_angstrom": [10.5, 10.5, 30.0], "elements": "O O O Si O O Si O O Si Si Si O O Si Si O Si O Si O Si Si Si O O Si O Si O O O Si Si O O Si O O Si O O Si O O O O O O O O O O Si O Si Si O O Si O O O O O O O O Si O O O O O O O Hf Hf Hf Hf Hf Hf O Hf O Hf O O O O Hf O Hf O O O Hf O O Hf O O O O O O Hf Hf O O O O Hf Hf O O O O O O O O O O Hf O O O O O Hf Hf Hf Hf O Hf O Hf O O O O O Hf O O Ta O O O O O O Ta Ta O O Dy Ta O O O O Ta O O Ta Dy O O", "tags": "10010000100000111011110111110010001010000100001011110011000110000111010121122221211111121222112222112211111121212121211121222121221122221212122111111111111111111111111111", "positions_angstrom": [[1.515, 10.277, 12.938], [1.394, 6.51, 7.62], [8.62, 4.161, 5.363], [0.389, 6.63, 11.256], [8.257, 10.079, 8.903], [5.277, 7.773, 5.835], [3.845, 8.242, 6.403], [9.301, 0.424, 6.801], [5.133, 8.359, 10.314], [4.896, 7.31, 9.114], [1.675, 0.043, 8.989], [8.517, 4.153, 8.491], [9.757, 8.275, 7.534], [2.667, 0.768, 7.952], [8.448, 10.022, 10.565], [7.018, 2.283, 11.243], [5.671, 2.382, 12.151], [6.628, 7.547, 6.689], [4.202, 5.999, 9.801], [2.729, 0.264, 11.97], [4.04, 2.254, 10.102], [7.376, 7.603, 12.372], [4.367, 3.67, 6.406], [4.675, 8.354, 11.874], [9.971, 10.114, 11.173], [9.776, 5.575, 11.82], [8.322, 5.01, 11.371], [0.447, 7.924, 12.24], [2.022, 5.938, 6.238], [6.277, 7.185, 8.256], [7.976, 8.585, 11.218], [3.202, 4.806, 6.271], [3.911, 0.792, 6.941], [8.727, 9.536, 7.452], [6.54, 2.608, 9.709], [3.847, 7.892, 8.007], [0.092, 9.484, 12.566], [3.892, 2.138, 5.983], [4.679, 3.568, 7.995], [0.535, 7.675, 8.341], [0.061, 2.708, 6.532], [8.017, 3.462, 11.787], [7.195, 4.681, 6.034], [7.486, 8.92, 6.621], [1.434, 8.998, 8.585], [0.747, 5.16, 5.521], [9.679, 9.789, 13.848], [3.81, 9.864, 6.16], [0.002, 7.122, 9.765], [7.644, 0.79, 11.204], [8.186, 7.333, 13.74], [3.107, 1.772, 12.42], [7.202, 4.192, 7.571], [10.064, 4.243, 6.183], [7.173, 6.089, 11.787], [3.408, 5.76, 11.219], [5.148, 2.332, 8.924], [7.341, 6.294, 5.972], [0.371, 0.977, 8.788], [4.166, 2.731, 11.651], [2.207, 0.14, 10.475], [2.702, 7.331, 5.648], [9.688, 4.899, 7.634], [8.979, 2.593, 8.608], [5.714, 4.137, 5.556], [1.798, 5.837, 11.133], [3.824, 4.307, 11.808], [8.289, 5.018, 9.778], [9.943, 1.676, 7.656], [3.822, 7.01, 12.177], [5.21, 1.019, 7.937], [3.948, 9.744, 12.129], [9.794, 0.17, 24.639], [1.092, 8.938, 19.074], [9.84, 1.134, 20.754], [1.044, 2.563, 22.623], [2.797, 3.98, 23.104], [1.044, 1.318, 24.211], [8.05, 6.562, 24.214], [0.46, 2.457, 17.107], [6.296, 3.982, 23.104], [8.041, 2.267, 20.503], [2.933, 6.676, 17.034], [8.12, 7.488, 20.552], [10.014, 4.142, 17.212], [2.773, -0.251, 19.186], [6.331, 8.943, 20.987], [8.056, 7.812, 22.631], [7.951, 3.633, 19.058], [1.046, 5.091, 22.824], [9.797, 9.227, 23.117], [1.048, 7.812, 22.631], [1.017, 2.319, 20.532], [9.84, 6.382, 20.773], [9.8, 7.859, 24.593], [2.796, 7.861, 24.587], [8.045, 1.316, 24.209], [2.794, 2.613, 24.579], [5.058, 6.497, 18.585], [9.74, 4.884, 19.085], [9.795, 2.612, 24.584], [4.545, -0.158, 22.82], [9.822, 8.934, 20.946], [9.127, 1.67, 16.47], [8.081, 6.135, 18.967], [9.678, 6.865, 16.224], [4.569, 7.705, 20.533], [4.412, 2.434, 20.461], [4.547, 5.095, 22.816], [1.097, 3.579, 18.967], [6.293, 2.612, 24.575], [2.841, 3.728, 20.905], [2.794, 9.229, 23.113], [6.473, -0.357, 19.278], [2.8, 5.418, 24.632], [6.245, 3.718, 20.986], [8.048, -0.161, 22.825], [9.799, 3.68, 20.881], [7.758, 9.011, 16.038], [4.527, 9.208, 19.154], [2.795, 0.172, 24.635], [2.894, 6.526, 20.424], [1.043, -0.16, 22.826], [4.543, 2.569, 22.62], [6.295, 9.23, 23.112], [6.116, 1.226, 20.496], [6.297, 5.419, 24.631], [6.779, 6.059, 16.401], [8.051, 2.563, 22.623], [8.048, 5.092, 22.82], [9.76, -0.329, 19.241], [6.439, 4.995, 19.398], [4.544, 1.318, 24.205], [4.548, 6.565, 24.21], [9.796, 5.417, 24.636], [9.797, 3.978, 23.108], [8.073, 8.86, 19.066], [1.047, 6.564, 24.215], [5.991, -0.115, 17.368], [6.298, 7.861, 24.584], [2.736, 1.148, 20.682], [4.546, 7.817, 22.628], [6.293, 0.172, 24.633], [1.036, 7.515, 20.547], [3.973, 1.485, 18.536], [5.252, 8.172, 15.767], [4.234, 2.799, 17.043], [4.026, -0.154, 14.717], [4.547, 4.65, 16.408], [2.437, 2.836, 16.595], [5.978, 8.289, 12.819], [5.157, 1.742, 15.916], [2.528, 9.878, 17.119], [8.032, 7.221, 15.639], [4.792, 6.554, 16.697], [0.81, 6.298, 18.764], [0.838, 1.078, 18.687], [2.699, 5.113, 18.855], [5.794, -0.302, 15.593], [9.959, 9.653, 17.104], [0.745, 0.916, 15.454], [4.75, 3.794, 18.827], [6.273, 6.423, 20.804], [2.218, -0.324, 15.319], [2.788, 8.978, 20.98], [8.116, 0.868, 19.005], [9.162, 0.058, 15.613], [0.982, 7.823, 17.06], [7.313, 0.432, 14.77], [1.562, 8.528, 15.029]]}, "notes_on_the_results": {"known_limit": "Where our DFT code holds a lanthanide's 4f shell in the core, it uses pslibrary's PAW files with an added f projector. That projector was set by agreement with VASP, so a repeat in VASP isn't wholly independent. "}, "run_times": ["melt and quench of 2 cells with the learned potential PET-MAD, 64 runs (170 atoms): 2,599 to 6,915 s each on 4 vCPUs (AMD EPYC, Intel Xeon).", "r²SCAN relaxation in our DFT code, 128 runs (170 atoms): 125 to 1,267 s each on 16 vCPUs (AMD EPYC, Intel Xeon).", "HSE06 single point in our DFT code, 4 runs (170 atoms): 543 to 1,200 s each on 16 vCPUs (AMD EPYC, Intel Xeon)."]}